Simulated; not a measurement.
{"formula": "Bi2GeSe4", "space_group": "R3m", "property": "phonon spectrum", "method": {"name": "harmonic phonons by finite displacements in r²SCAN+rVV10", "program": "The DFT code for the forces and phonopy 4.13 for the interpolation, with our own scripts for the force constants and sums", "known_error": "In our tests of r²SCAN on insulators without moments, the highest optical frequency at Γ, without any longitudinal shift, was typically 1.3% from the measured one (91 crystals) and the entropy at 298 K 1.2% (62), with nine in ten within about 6 and 4%, but one soft polar mode was 30% too low."}, "notes": ["The force constants are from frozen waves at 4 distinct wavevectors, on a superlattice that is at least 8 Å across.", "The LO–TO splitting is from Born charges and ε∞ found by perturbation theory with r²SCAN.", "The sums over the modes are given whether or not the crystal survives to each temperature, and leave out anharmonicity and thermal expansion.", "An instability between the calculated wavevectors could be missed, as could a weak one to a uniform strain.", "The Debye temperature is that of a Debye spectrum with the same mean frequency, and can lie far from the usual one, which rests on the sound waves.", "The dispersion's lines are in the reciprocal axes of the conventional cell, and run from Γ up to the wave that doubles the primitive cell. A point with * is interpolated, which is least sure for the lowest branches, and can make a real mode imaginary. At ζ = 0 the longitudinal modes have their shift for that direction. On a superlattice under 10 Å across, a low mode with * can be off by half or more, as one was in our test of HfVGe.", "Wavevectors q are in the reciprocal axes of the conventional cell.", "The vibrations are calculated without spin–orbit coupling, which can shift them with such heavy atoms.", "The remaining notes are on the crystal's structure and ground state.", "Without spin–orbit coupling, the gap in r²SCAN+rVV10 of a compound of Pb, Bi or Po can be far wider than the real one, as it is in PbTe and Bi₂Te₃.", "With spin–orbit coupling a gap in r²SCAN+rVV10 is usually too narrow, so it needn't be nearer the real one than the gap without."], "caution": "Some of these results are doubtful; see the notes after them.", "structure": {"cell": {"a": 4.068, "c": 39.996}, "sites": [["Bi", "3a", 0, 0, 0], ["Bi", "3a", 0, 0, 0.4317], ["Ge", "3a", 0, 0, 0.5709], ["Se", "3a", 0, 0, 0.1378], ["Se", "3a", 0, 0, 0.2927], ["Se", "3a", 0, 0, 0.7147], ["Se", "3a", 0, 0, 0.8736]], "relaxed_in": "r²SCAN+rVV10", "starting_structure": "a calculated one, made by putting other elements into a structure from the Materials Project or the Crystallography Open Database and relaxing it with the learned potential PET-OMat"}, "values": {"has_imaginary_modes": false, "highest_frequency_cm-1": 203, "optical_frequencies_at_gamma_cm-1": [35, 35, 41, 41, 54, 71, 93, 93, 129, 129, 139, 139, 150, 150, 152, 174, 189, 202], "frequencies_at_zone_boundary_cm-1": {"q = (0, 0, 3/2)": [15, 15, 22, 32, 32, 43, 43, 44, 75, 94, 94, 128, 128, 139, 139, 150, 150, 160, 183, 189, 202], "q = (1/2, 0, 1/2)": [37, 47, 54, 58, 72, 72, 76, 89, 96, 96, 108, 116, 127, 127, 137, 141, 147, 149, 159, 170, 190], "q = (0, 1/2, 1)": [37, 47, 54, 57, 72, 74, 74, 89, 96, 99, 108, 111, 128, 131, 136, 142, 146, 151, 158, 170, 190]}, "dispersion_cm-1": {"(ζ, 0, 0)": {"ζ = 0": [0, 0, 0, 35, 37, 41, 42, 53, 71, 93, 123, 129, 133, 139, 144, 150, 152, 168, 174, 189, 202], "ζ = 3/8*": [38, 47, 51, 55, 63, 66, 75, 91, 96, 103, 114, 120, 127, 127, 134, 144, 149, 153, 160, 171, 190], "ζ = 3/4*": [33, 44, 48, 48, 53, 54, 69, 79, 83, 108, 123, 124, 130, 132, 137, 146, 151, 161, 168, 176, 190], "ζ = 9/8*": [23, 30, 37, 38, 44, 46, 53, 57, 70, 99, 127, 128, 135, 137, 142, 147, 151, 162, 177, 184, 197], "ζ = 3/2": [37, 47, 54, 57, 72, 74, 74, 89, 96, 99, 108, 111, 128, 131, 136, 142, 146, 151, 158, 170, 190]}, "(ζ, ζ, 0)": {"ζ = 0": [0, 0, 0, 35, 37, 41, 42, 53, 71, 93, 123, 129, 133, 139, 144, 150, 152, 168, 174, 189, 202], "ζ = 1/6*": [37, 47, 49, 54, 55, 64, 70, 81, 85, 110, 121, 124, 130, 131, 132, 145, 152, 158, 169, 173, 184], "ζ = 1/4*": [42, 45, 56, 62, 64, 75, 82, 90, 95, 112, 120, 122, 125, 130, 134, 139, 145, 153, 161, 163, 173], "ζ = 1/3*": [42, 43, 58, 61, 68, 76, 79, 95, 112, 119, 119, 121, 129, 133, 133, 135, 137, 152, 156, 159, 163], "ζ = 1/2": [37, 47, 54, 57, 72, 74, 74, 89, 96, 99, 108, 111, 128, 131, 136, 142, 146, 151, 158, 170, 190]}, "(0, 0, ζ)": {"ζ = 0": [0, 0, 0, 35, 35, 41, 41, 54, 72, 93, 93, 129, 129, 139, 139, 150, 150, 160, 182, 189, 203], "ζ = 3/8*": [6, 6, 7, 35, 35, 42, 42, 53, 72, 93, 93, 129, 129, 139, 139, 150, 150, 160, 182, 189, 203], "ζ = 3/4*": [10, 10, 14, 34, 34, 42, 42, 50, 74, 93, 93, 129, 129, 139, 139, 150, 150, 160, 182, 189, 202], "ζ = 9/8*": [14, 14, 20, 33, 33, 43, 43, 46, 75, 94, 94, 128, 128, 139, 139, 150, 150, 160, 182, 189, 202], "ζ = 3/2": [15, 15, 22, 32, 32, 43, 43, 44, 75, 94, 94, 128, 128, 139, 139, 150, 150, 160, 183, 189, 202]}}, "density_of_states": {"bin_width_cm-1": 20, "percent_of_modes": [0, 5, 18, 12, 8, 9, 20, 15, 9, 4, 0]}, "mean_frequency_cm-1": 108, "mean_frequency_by_element_cm-1": {"Bi": 76, "Ge": 117, "Se": 121}, "debye_temperature_of_the_mean_frequency_K": 207, "widest_gap_cm-1": 0, "zero_point_energy_meV_per_atom": 20.0, "vibrational_free_energy_meV_per_atom": {"50 K": 19, "100 K": 11, "200 K": -17, "298 K": -58, "600 K": -226, "1000 K": -510}, "vibrational_entropy_J_per_K_mol_atoms": {"50 K": 7.9, "100 K": 19.4, "200 K": 34.8, "298 K": 44.3, "600 K": 61.5, "1000 K": 74.2}, "isochoric_heat_capacity_J_per_K_mol_atoms": {"50 K": 12.5, "100 K": 20.1, "200 K": 23.5, "298 K": 24.3, "600 K": 24.8, "1000 K": 24.9}, "isochoric_specific_heat_at_298_K_J_per_g_K": 0.211, "mean_on_site_force_constant_N_per_m": {"Bi": 92, "Ge": 70, "Se": 75}, "rms_displacement_along_one_axis_at_298_K_Å": {"Bi": 0.113, "Ge": 0.128, "Se": 0.112}, "rms_displacement_along_one_axis_at_0_K_Å": {"Bi": 0.037, "Ge": 0.05, "Se": 0.046}, "rms_displacement_by_axis_at_298_K_Å": {"Bi": {"c": 0.139, "perpendicular to c": 0.098}, "Ge": {"c": 0.136, "perpendicular to c": 0.124}, "Se": {"c": 0.131, "perpendicular to c": 0.101}}}, "ground_state": {"method": "r²SCAN+rVV10", "program": "dft", "energy_above_hull_meV_per_atom": 47, "magnetic_order": "none"}, "notes_on_the_results": {"notes": ["The optical frequencies at Γ are without the shift of the longitudinal modes, which takes none above the highest.", "The zone's boundary is listed only where a wave doubles the cell. The softest mode there has 67% of its kinetic energy on Bi and 31% on Se, and moves the atoms mostly perpendicular to c. Bi moves furthest.", "The spectrum has no gap wider than 6 cm⁻¹.", "The displacements are rough, since they rest on long waves that slide layers, chains or molecules past one another.", "The remaining notes are on the crystal's structure and ground state.", "Another structure of this formula, one built by analogy with a form of PbBi₂Se₄, in space group R-3m, lies 20 meV per atom below the crystal."]}, "run_times": {"this_property": ["r²SCAN+rVV10 single point (7 atoms, 392 k-points): 38 s on 4 vCPUs (AMD EPYC).", "r²SCAN+rVV10 single point, 49 runs: from 24 s (7 atoms, 392 k-points) to 1.7 min (14 atoms, 196 k-points) on 16 vCPUs (AMD EPYC), summing to 41 min.", "r²SCAN DFPT permittivity and Born charges with their ground state (7 atoms, 256 k-points, 2,312-point k-mesh for the density and further k-points of its own for the field's response): 3.1 min on 16 vCPUs (AMD EPYC).", "phonopy, phonon spectrum and thermal properties from given force constants (7 atoms): 3 s on 4 vCPUs (AMD EPYC).", "phonopy, phonon density of states from given force constants (7 atoms): 2 s on 4 vCPUs (AMD EPYC).", "phonopy, phonon dispersion from given force constants (7 atoms): 2 s on 4 vCPUs (AMD EPYC).", "Together these used 12 vCPU-hours."]}}